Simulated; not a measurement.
{"material": "amorphous Si₄₄Te₅₆", "family": "infrared chalcogenide glasses", "design": {"base": "Te", "second": "Si", "second_percent": 44, "third": null, "third_percent": 0, "fourth": null, "fourth_percent": 0}, "nominal_atomic_percent": {"Si": 44.0, "Te": 56.0}, "method": "One cell of this glass, which learned potentials quenched from the melt and DFT then relaxed. One cell's values scatter about the glass's. The melts were cooled under a load, which was chosen to bring six trial glasses near their measured densities. So fast a quench leaves more disorder than a real glass has, and the composition may really crystallise or unmix. VASP then calculated the cells in r²SCAN+rVV10 at one k-point, without spin. A cell counts as relaxed if no force is over 0.15 eV/Å. A learned potential proposes how the ions follow a strain or a field, and directions in which it slides are pinned. That can leave one cell's modulus a fifth too high. The moduli are Voigt's averages, an upper bound. Neighbours are counted within 0.4 Å of the sum of their covalent radii but not across four-membered rings, and their means are over the atoms. The mean bond length averages each kind of bond's median. The formation energy is from the elements' crystals and molecules, whose runs had their own cutoff and k-meshes, with no correction. The electrons' responses are plain r²SCAN's. The spectrum is of independent electrons on a finer mesh, with the empty bands raised by HSE06's shift. Tauc's line is fitted where α is 100,000 to 400,000 per cm. The index is at 1550 nm, from that spectrum alone. The index leaves out the defects' absorption, below the Tauc gap or under 0.25 eV in r²SCAN. A nearly gapless cell's index can be a fifth from the others'.", "check_against_measurements": {"summary": "Against measurements on chalcogenide films and glasses, this method's mean error, and its root-mean-square error in a change, were: density 3% low and 4% (32 cases, and 1 with no value); Young's modulus 14% low and 20% (32 cases); index 7% high and 11% (18 cases); dielectric constant κ 4% high and 24% (8 cases, and 2 with no value); Tauc gap 22% low and 29% (27 cases). Over amorphous materials of all sorts, they were 1% high and 2% for 50 bond lengths, and 1% high and 13% for 53 coordination numbers. Between like materials the Tauc gap did no better than predicting no change. There were too few cases to judge dielectric constant κ. No formation energy or thermal conductivity was compared.", "properties": {"density": {"bar": "met", "least_change_taken_as_resolved": "10%"}, "Young's modulus": {"bar": "missed, with an error in a change of 20%, against a bar of 13% and 44% for predicting no change", "least_change_taken_as_resolved": "22%"}, "refractive index": {"bar": "missed, with an error in a change of 11%, against a bar of 3.5% and 22% for predicting no change", "least_change_taken_as_resolved": "13%"}, "mean bond length": {"bar": "missed, with an error in a change of 2.7% among films, against a bar of 2% and 22% for predicting no change", "least_change_taken_as_resolved": "4%"}, "mean coordination number": {"bar": "missed, with an error in a change of 13% (15% among films), against a bar of 10% and 69% for predicting no change", "least_change_taken_as_resolved": "17%"}}, "failed": {"Tauc gap, between like materials": "an error in a change of 29%, against a bar of 9% and 24% for predicting no change"}}, "atoms_in_the_cell": {"Si": 44, "Te": 56}, "density_g_per_cm3": 4.233, "youngs_modulus_gpa": 26.623, "mean_coordination": 2.9, "mean_bond_length_angstrom": 2.498, "formation_energy_ev_per_atom": 0.041, "static_dielectric_constant": 12.084, "refractive_index": 3.081, "tauc_gap_ev": 1.177, "bulk_modulus_gpa": 19.083, "shear_modulus_gpa": 10.502, "electronic_dielectric_constant": 8.845, "hse06_gap_between_levels_at_gamma_ev": 1.156, "failures": [], "structure_from_the_learned_potential": {"cubic_cell_side_angstrom": 14.896, "positions_angstrom": {"Si": [[4.314, 1.773, 6.938], [6.281, 1.01, 5.932], [4.982, 4.27, 14.251], [8.032, 5.84, 5.846], [6.398, 5.849, 13.183], [13.774, 8.53, 11.042], [8.147, 2.089, 9.27], [0.04, 4.387, 1.852], [10.568, 13.88, 10.132], [8.431, 3.869, 4.556], [7.91, 4.506, 9.321], [2.484, 10.088, 10.193], [10.791, 8.018, 4.446], [2.644, 13.788, 9.245], [2.874, 14.781, 7.161], [3.726, 12.791, 1.795], [9.064, 13.655, 6.993], [11.775, 11.24, 5.558], [2.189, 2.737, 9.283], [3.652, 5.339, 1.044], [4.382, 11.128, 11.197], [5.923, 13.758, 4.97], [11.5, 12.641, 11.868], [11.382, 11.51, 3.271], [2.453, 9.305, 1.517], [11.366, 13.351, 6.491], [13.18, 13.023, 3.158], [5.034, 7.153, 9.77], [12.723, 1.565, 0.628], [14.152, 4.796, 14.608], [7.492, 6.325, 2.106], [10.685, 13.703, 0.507], [8.325, 1.044, 7.114], [3.995, 12.197, 13.262], [1.967, 6.994, 1.029], [12.297, 6.897, 12.061], [4.317, 0.965, 14.333], [1.152, 2.655, 7.159], [4.527, 2.943, 8.952], [2.484, 12.063, 3.667], [2.692, 14.432, 0.507], [0.153, 11.675, 3.598], [5.649, 5.07, 8.792], [14.169, 5.321, 9.172]], "Te": [[6.16, 2.355, 0.502], [5.134, 6.1, 2.956], [13.376, 14.104, 12.195], [10.252, 1.265, 0.13], [3.751, 12.662, 5.91], [12.034, 6.232, 14.499], [8.465, 5.179, 11.778], [6.01, 1.675, 10.558], [7.656, 12.057, 5.602], [1.691, 13.13, 13.453], [0.993, 9.434, 12.145], [8.148, 7.865, 4.151], [9.986, 1.361, 10.879], [5.612, 6.087, 6.486], [14.197, 10.39, 5.607], [12.297, 4.721, 10.755], [9.403, 12.867, 2.517], [6.649, 10.118, 11.719], [13.991, 2.493, 13.563], [13.872, 3.925, 7.096], [12.585, 13.965, 8.6], [4.985, 12.988, 9.634], [0.259, 10.522, 1.302], [0.558, 0.323, 6.378], [13.952, 7.8, 8.631], [11.924, 5.957, 4.86], [12.318, 14.848, 4.662], [2.329, 3.294, 1.778], [11.54, 9.189, 2.334], [4.488, 10.598, 0.407], [2.968, 3.474, 5.623], [0.307, 6.627, 2.947], [3.079, 8.266, 8.545], [5.813, 13.959, 13.473], [3.395, 2.845, 12.846], [1.06, 6.225, 13.645], [1.097, 11.817, 8.953], [1.607, 0.704, 10.693], [1.512, 4.924, 10.284], [7.682, 7.464, 14.738], [6.384, 2.54, 3.974], [10.205, 8.188, 11.363], [13.304, 13.855, 0.744], [3.256, 9.552, 3.891], [10.049, 2.465, 5.883], [1.384, 0.032, 2.533], [9.508, 5.934, 7.905], [10.428, 9.407, 6.584], [4.369, 7.011, 12.2], [11.937, 10.347, 10.471], [9.158, 4.451, 2.186], [13.066, 2.926, 2.747], [7.047, 8.671, 9.41], [8.676, 12.542, 9.207], [5.84, 13.965, 2.462], [9.951, 11.984, 13.727]]}}, "structure_relaxed_by_dft": {"cubic_cell_side_angstrom": 14.87, "positions_angstrom": {"Si": [[4.241, 1.886, 6.883], [6.219, 1.067, 5.921], [4.965, 4.287, 14.29], [8.045, 5.767, 5.878], [6.4, 5.805, 13.201], [13.651, 8.696, 10.885], [8.03, 1.964, 9.293], [0.043, 4.391, 1.879], [10.556, 13.852, 10.11], [8.583, 3.838, 4.576], [7.802, 4.373, 9.392], [2.512, 10.044, 10.116], [10.706, 7.98, 4.534], [2.784, 13.826, 9.182], [2.845, 14.829, 7.088], [3.833, 12.706, 1.719], [8.971, 13.593, 6.971], [11.757, 11.267, 5.547], [2.097, 2.749, 9.314], [3.645, 5.293, 1.138], [4.396, 11.079, 11.091], [5.842, 13.789, 4.952], [11.783, 12.564, 11.636], [11.396, 11.436, 3.229], [2.446, 9.277, 1.568], [11.251, 13.383, 6.419], [13.151, 12.983, 3.079], [5.097, 7.135, 9.728], [12.712, 1.596, 0.612], [14.099, 4.889, 14.644], [7.492, 6.292, 2.137], [10.759, 13.572, 0.266], [8.249, 0.999, 7.133], [3.936, 12.121, 13.155], [2.004, 6.96, 1.101], [12.08, 7.229, 12.065], [4.335, 0.939, 14.262], [1.017, 2.675, 7.221], [4.412, 2.959, 8.954], [2.374, 12.322, 3.522], [2.753, 14.385, 0.504], [0.138, 11.636, 3.531], [5.605, 5.003, 8.817], [13.979, 5.345, 9.25]], "Te": [[6.212, 2.308, 0.39], [5.13, 6.16, 2.986], [13.298, 14.385, 12.224], [10.249, 1.228, 0.179], [3.635, 12.704, 5.799], [12.079, 6.382, 14.497], [8.298, 4.764, 11.869], [5.834, 1.526, 10.465], [7.554, 12.053, 5.538], [1.656, 13.118, 13.43], [1.037, 9.269, 12.014], [8.076, 7.83, 4.224], [9.741, 1.225, 11.038], [5.58, 5.653, 6.388], [14.217, 10.509, 5.648], [12.036, 4.974, 10.798], [9.43, 12.672, 2.275], [6.607, 10.066, 11.73], [14.01, 2.606, 13.56], [13.656, 3.801, 7.274], [12.383, 14.381, 8.417], [5.09, 12.914, 9.52], [0.235, 10.436, 1.253], [0.485, 0.337, 6.362], [13.97, 7.762, 8.536], [11.706, 5.842, 4.998], [12.138, 14.814, 4.515], [2.297, 3.237, 1.806], [11.641, 9.063, 2.45], [4.481, 10.535, 0.364], [2.775, 3.583, 5.658], [0.365, 6.605, 3.031], [3.212, 8.275, 8.422], [5.772, 13.876, 13.37], [3.396, 2.873, 12.853], [1.143, 6.178, 13.697], [1.163, 11.906, 9.024], [1.663, 0.677, 10.698], [1.345, 4.904, 10.345], [7.898, 7.309, 14.708], [6.622, 2.415, 3.864], [10.019, 8.518, 11.985], [13.344, 13.861, 0.668], [3.224, 9.637, 3.891], [10.075, 2.434, 6.054], [1.505, 0.021, 2.632], [9.396, 5.904, 8.029], [10.44, 9.448, 6.623], [4.388, 6.949, 12.142], [12.488, 10.744, 9.949], [9.21, 4.46, 2.185], [13.079, 2.89, 2.78], [7.26, 8.451, 9.555], [8.751, 12.389, 9.151], [5.837, 14.032, 2.438], [10.415, 11.607, 13.554]]}}, "run_times": ["melt and quench on a learned NEP in LAMMPS, and an anneal on PET-MAD-S 1.6, 6 runs (100 atoms): 609 to 1,398 s each on 4 vCPUs (AMD EPYC, Intel Xeon).", "r²SCAN+rVV10 relaxation in VASP, 6 runs (100 atoms): 338 to 1,223 s each on 16 vCPUs (AMD EPYC, Intel Xeon).", "r²SCAN response to a field in VASP, 4 runs (100 atoms): 1,578 to 2,339 s each on 16 vCPUs (AMD EPYC, Intel Xeon).", "r²SCAN+rVV10 force constants in VASP, 4 runs (100 atoms): 681 to 853 s each on 16 vCPUs (AMD EPYC, Intel Xeon).", "r²SCAN+rVV10 elastic constants in VASP, 6 runs (100 atoms): 848 to 1,432 s each on 16 vCPUs (AMD EPYC, Intel Xeon).", "HSE06 levels in VASP, 4 runs (100 atoms): 136 to 276 s each on 16 vCPUs (Intel Xeon).", "r²SCAN optical spectrum in VASP, 4 runs (100 atoms): 385 to 719 s each on 16 vCPUs (AMD EPYC, Intel Xeon)."]}